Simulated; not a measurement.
{"material": "amorphous SiO₂/largely crystalline HfO₂ with an oxide layer of 50% Pb and 50% Sr", "family": "dipole layers between amorphous silica and largely crystalline hafnia", "design": {"dopant": "Sr", "codopant": "Pb", "share": 50}, "added_cations_1e14_per_cm2": {"Pb": 3.63, "Sr": 3.63}, "method": "Learned potentials made this structure. NEP89 quenched the two films, and PET-MAD relaxed them, and then, with every mass set to 25 u, melted the middle of the stack at 5000 K, held it at 3200 K for 4.5 ps, cooled it to 1400 K in 9 ps and then to 100 K, and relaxed it. r²SCAN at 500 eV (PAW, Γ point, dipole correction) then relaxed it for up to 12 steps, towards 0.12 eV/Å. Atoms tagged 0 stayed where the potentials put them, and those tagged 2 moved as one body. The undoped stacks' and crystalline oxides' values were calculated beforehand in the DFT code, with the same PAW files. A threshold shift is the vacuum step of a blank, which is the same stack with a layer of HfO₂, less this stack's.", "check_against_measurements": "This method missed its check: for six elements, differences between mean shifts were 0.32 V off, where 0.25 was allowed and predicting no change gives 0.44. That supports a large change's direction, and not its size. The other quantities are unchecked. No measured shift was compared for Pb. Measured with Sr alone, in other stacks: the most negative of five caps of unknown dose (Kirsch et al., Applied Physics Letters, 2008), whose shifts were 0.25 to 0.6 V in size (Sivasubramani et al., VLSI Symposium 2007).", "limits": "There is no silicon channel, gate metal or fixed charge, and the layer was put at the interface by hand. The potentials have no explicit long-range electrostatics. PET-MAD's energies favour large dipoles more than r²SCAN's do, so it probably exaggerates differences between layers. The slab's free faces can set its gap. The melt's height is fixed by an assumed volume for each oxide, which the added thickness mostly repeats.", "note": "This is one small glass. Its step scatters from glass to glass by 0.6 to 1.2 V, depending on the layer, so only the mean of many is a prediction. A state's shares are as the DFT code divides it among the atoms, and another division would give other shares.", "zero_of_the_shifts": "The blank only adds HfO₂ to HfO₂, which should shift nothing, yet its vacuum step lies 0.26 ± 0.05 V from that of the stack with no layer, for an unknown cause. So the zero of these shifts is unsure by about that much, and those from the blank were mostly more negative than the measured ones.", "threshold_shift_of_all_cells_V": {"mean": -1.064, "standard_error": 0.081, "cells": 126, "mean_from_the_stack_with_no_layer": -0.791}, "r2SCAN": {"vacuum_step_hafnia_less_silica_eV": -1.225, "slab_gap_eV": 3.518, "highest_filled_state_shares": {"O": 0.72, "Si": 0.03, "Hf": 0.02, "Sr": 0.0, "Pb": 0.23}, "lowest_empty_state_shares": {"O": 0.37, "Si": 0.02, "Hf": 0.01, "Sr": 0.04, "Pb": 0.55}, "threshold_shift_V": 0.457, "largest_force_left_eV_per_angstrom": 0.094, "dopants": {"Pb": {"effective_coordination_number": 2.9, "oxygen_bond_angstrom": 2.306, "share_of_its_oxygens_on_Si": 0.73, "share_of_its_oxygens_on_Hf": 0.18}, "Sr": {"effective_coordination_number": 5.55, "oxygen_bond_angstrom": 2.543, "share_of_its_oxygens_on_Si": 0.61, "share_of_its_oxygens_on_Hf": 0.65}}, "Si_O_Si_bridges": 40, "oxygens_on_one_Si": 16, "O_O_bonds": 0}, "structure_from_the_learned_potentials": {"cell_angstrom": [10.5, 10.5, 29.0], "elements": "O Si Si O O Si Si O O Si O O O O O O Si Si O O O O O Si O O O O O Si O O Si Si Si O O O O O Si O Si O O Si O Si O O O O O O Si Si Si O Si O Si O O O O O Si Si Si O O O O O Hf O O O O O Hf O Hf O Hf O O O O Hf O O O O O Hf O Hf Hf O Hf O O Hf Hf O O O O Hf O O Hf O O Hf Hf O Hf Hf O Hf Hf O O O Hf O O O O Hf O Hf O O Hf Hf O O O O O O Sr O O Pb O O O O Pb O Pb O Sr Pb Sr Sr", "tags": "1000100101101101111100110000111110100111001011001001100111001011001001112222122121212212112222211222212112121122122112121111112121122112221111111111111111111111", "positions_angstrom": [[1.632, 4.725, 9.962], [0.858, 0.258, 6.447], [0.683, 7.931, 6.1], [0.767, 7.976, 7.73], [2.064, 1.607, 16.124], [5.648, 7.048, 6.354], [1.409, 3.101, 6.512], [3.925, 0.312, 11.772], [6.904, 7.275, 5.302], [2.797, 1.487, 11.946], [0.061, 8.804, 12.073], [8.52, 2.298, 7.975], [6.428, 2.694, 12.889], [6.667, 0.182, 11.856], [2.857, 6.079, 7.819], [1.441, 0.505, 12.216], [5.223, 9.548, 15.569], [7.404, 1.618, 12.191], [9.989, 6.68, 10.782], [1.852, 9.17, 10.139], [10.346, 3.455, 6.254], [1.143, 9.414, 5.566], [10.01, 7.797, 16.466], [9.549, 8.278, 10.874], [4.306, 6.373, 5.698], [8.108, 4.556, 6.753], [7.948, 8.412, 7.386], [8.141, 2.042, 5.502], [8.022, 8.5, 11.343], [8.139, 2.99, 9.419], [7.869, 5.44, 11.668], [2.7, 8.649, 12.517], [4.201, 9.403, 12.545], [8.178, 8.204, 5.766], [6.619, 9.318, 11.026], [1.36, 10.481, 7.97], [1.685, 6.778, 5.572], [2.46, 2.086, 10.466], [6.446, 9.425, 9.42], [5.045, 0.539, 16.208], [8.206, 0.493, 6.055], [6.148, 6.028, 7.502], [2.285, 3.016, 16.829], [6.993, 0.261, 7.15], [3.03, 2.553, 13.064], [1.522, 9.456, 11.712], [1.627, 2.932, 8.1], [8.802, 3.104, 6.578], [9.911, 9.136, 9.553], [5.395, 8.51, 7.083], [6.852, 3.969, 9.004], [9.332, 4.027, 9.93], [3.325, 6.572, 10.529], [9.749, 0.4, 6.57], [2.838, 5.842, 6.225], [2.366, 3.311, 9.463], [8.826, 5.52, 10.419], [4.476, 9.666, 14.094], [6.639, 9.308, 7.819], [1.596, 1.596, 5.879], [9.742, 6.435, 15.552], [2.412, 4.269, 5.94], [5.336, 8.573, 11.722], [7.821, 2.023, 10.632], [9.667, 7.594, 5.576], [8.064, 9.692, 5.061], [3.023, 5.573, 9.353], [0.899, 9.18, 8.821], [7.376, 5.182, 8.071], [8.244, 6.16, 9.026], [2.548, 4.183, 15.798], [3.797, 4.096, 9.228], [4.59, 6.461, 22.128], [4.26, 8.211, 23.939], [3.111, 9.961, 23.513], [7.069, 4.711, 23.893], [8.655, 9.673, 18.156], [9.513, 8.214, 23.936], [7.111, 9.965, 21.933], [6.01, 2.796, 18.288], [0.448, 1.212, 22.406], [5.973, 9.874, 18.376], [5.704, 4.711, 22.414], [8.501, 8.238, 20.192], [3.114, 2.961, 23.51], [1.816, 4.717, 23.889], [3.236, 8.196, 20.021], [7.117, 6.455, 21.931], [1.118, 3.223, 18.011], [7.436, 9.942, 19.781], [4.587, 2.961, 22.12], [4.586, 9.964, 22.128], [9.839, 6.465, 22.123], [1.815, 1.212, 23.879], [9.512, 4.717, 23.939], [2.054, 9.973, 19.777], [6.255, 4.767, 20.09], [8.367, 6.462, 23.516], [5.702, 1.214, 22.418], [9.51, 1.207, 23.934], [8.366, 2.962, 23.521], [3.437, 9.926, 18.192], [1.862, 2.965, 21.927], [2.157, 2.901, 19.873], [4.946, 4.696, 18.352], [7.118, 2.962, 21.935], [5.915, 1.15, 20.254], [9.838, 2.966, 22.131], [3.32, 1.257, 19.862], [6.202, 6.643, 15.673], [9.832, 9.962, 22.118], [7.071, 8.211, 23.885], [10.187, 4.833, 18.366], [1.862, 9.959, 21.926], [1.866, 6.461, 21.926], [7.293, 2.767, 19.838], [7.275, 6.653, 19.829], [4.256, 1.216, 23.939], [4.656, 8.242, 18.541], [3.114, 6.46, 23.514], [3.596, 2.919, 17.847], [4.793, 1.048, 18.41], [2.258, 6.391, 19.834], [0.839, 9.759, 18.16], [0.733, 4.682, 20.24], [3.652, 6.39, 18.233], [0.453, 4.716, 22.412], [3.367, 4.572, 19.909], [1.819, 8.214, 23.883], [8.139, 6.461, 15.215], [0.708, 8.259, 20.272], [8.366, 9.961, 23.515], [7.068, 1.216, 23.894], [9.932, 8.201, 18.571], [5.909, 8.159, 20.275], [4.259, 4.707, 23.934], [0.452, 8.215, 22.408], [5.7, 8.213, 22.414], [1.013, 6.513, 18.293], [5.402, 4.894, 16.429], [8.892, 6.309, 18.689], [8.439, 1.156, 19.93], [0.276, 6.619, 14.31], [8.79, 3.493, 18.737], [9.866, 1.236, 17.992], [10.132, 5.073, 16.371], [4.53, 8.208, 16.339], [1.683, 9.946, 16.051], [0.825, 1.248, 20.229], [10.214, 0.424, 15.452], [8.672, 1.163, 13.093], [6.18, 6.713, 18.11], [5.768, 4.95, 12.064], [5.427, 6.092, 14.006], [1.662, 6.042, 12.147], [6.657, 8.84, 15.303], [8.831, 9.24, 14.465], [10.464, 2.085, 14.075], [2.284, 6.477, 16.105], [4.711, 2.862, 14.838]]}, "structure_after_r2SCAN": {"cell_angstrom": [10.5, 10.5, 29.0], "elements": "O Si Si O O Si Si O O Si O O O O O O Si Si O O O O O Si O O O O O Si O O Si Si Si O O O O O Si O Si O O Si O Si O O O O O O Si Si Si O Si O Si O O O O O Si Si Si O O O O O Hf O O O O O Hf O Hf O Hf O O O O Hf O O O O O Hf O Hf Hf O Hf O O Hf Hf O O O O Hf O O Hf O O Hf Hf O Hf Hf O Hf Hf O O O Hf O O O O Hf O Hf O O Hf Hf O O O O O O Sr O O Pb O O O O Pb O Pb O Sr Pb Sr Sr", "tags": "1000100101101101111100110000111110100111001011001001100111001011001001112222122121212212112222211222212112121122122112121111112121122112221111111111111111111111", "positions_angstrom": [[1.896, 4.578, 10.045], [0.858, 0.258, 6.447], [0.683, 7.931, 6.1], [0.767, 7.976, 7.73], [2.736, 1.43, 15.533], [5.648, 7.048, 6.354], [1.409, 3.101, 6.512], [4.135, 0.25, 11.703], [6.904, 7.275, 5.302], [2.989, 1.404, 11.734], [0.165, 8.786, 12.065], [8.52, 2.298, 7.975], [6.686, 2.611, 12.801], [6.829, 0.096, 11.842], [2.857, 6.079, 7.819], [1.643, 0.444, 12.087], [5.658, 9.286, 15.265], [7.62, 1.51, 12.111], [10.094, 6.678, 10.656], [1.922, 9.064, 10.079], [10.346, 3.455, 6.254], [1.143, 9.414, 5.566], [10.562, 7.4, 15.959], [9.666, 8.231, 10.856], [4.306, 6.373, 5.698], [8.108, 4.556, 6.753], [7.948, 8.412, 7.386], [8.141, 2.042, 5.502], [8.136, 8.415, 11.314], [8.178, 3.005, 9.401], [7.995, 5.439, 11.629], [2.85, 8.595, 12.443], [4.348, 9.292, 12.403], [8.178, 8.204, 5.766], [6.764, 9.244, 10.994], [1.36, 10.481, 7.97], [1.685, 6.778, 5.572], [2.71, 1.885, 10.21], [6.525, 9.432, 9.41], [5.588, 0.286, 15.899], [8.206, 0.493, 6.055], [6.148, 6.028, 7.502], [2.78, 2.783, 16.384], [6.993, 0.261, 7.15], [3.205, 2.631, 12.705], [1.645, 9.35, 11.655], [1.627, 2.932, 8.1], [8.802, 3.104, 6.578], [9.95, 9.194, 9.581], [5.395, 8.51, 7.083], [6.852, 3.969, 9.004], [9.384, 4.038, 9.858], [3.72, 6.351, 10.497], [9.749, 0.4, 6.57], [2.838, 5.842, 6.225], [2.554, 3.208, 9.352], [8.935, 5.545, 10.363], [4.721, 9.497, 13.936], [6.639, 9.308, 7.819], [1.596, 1.596, 5.879], [10.184, 6.042, 15.065], [2.412, 4.269, 5.94], [5.468, 8.464, 11.591], [7.956, 1.952, 10.558], [9.667, 7.594, 5.576], [8.064, 9.692, 5.061], [3.216, 5.482, 9.298], [0.899, 9.18, 8.821], [7.376, 5.182, 8.071], [8.255, 6.158, 8.999], [2.986, 4.046, 15.455], [3.932, 4.0, 8.965], [5.125, 6.105, 21.676], [4.794, 7.854, 23.487], [3.646, 9.605, 23.061], [7.603, 4.355, 23.441], [9.155, 9.303, 17.648], [10.048, 7.858, 23.484], [7.646, 9.608, 21.481], [6.513, 2.464, 17.86], [0.982, 0.855, 21.954], [6.477, 9.532, 17.956], [6.239, 4.354, 21.962], [9.04, 7.895, 19.719], [3.649, 2.604, 23.058], [2.351, 4.36, 23.437], [3.741, 7.856, 19.614], [7.652, 6.099, 21.479], [1.595, 2.842, 17.541], [7.96, 9.584, 19.326], [5.122, 2.605, 21.668], [5.12, 9.608, 21.676], [10.373, 6.108, 21.671], [2.35, 0.855, 23.427], [10.047, 4.36, 23.487], [2.559, 9.638, 19.335], [6.777, 4.43, 19.639], [8.902, 6.105, 23.064], [6.237, 0.857, 21.966], [10.045, 0.851, 23.482], [8.9, 2.606, 23.069], [3.944, 9.606, 17.789], [2.397, 2.609, 21.475], [2.66, 2.575, 19.43], [5.457, 4.36, 17.92], [7.652, 2.606, 21.483], [6.435, 0.803, 19.818], [10.373, 2.609, 21.679], [3.826, 0.951, 19.428], [6.65, 6.382, 15.32], [10.366, 9.605, 21.666], [7.606, 7.855, 23.433], [10.684, 4.486, 17.886], [2.397, 9.602, 21.474], [2.401, 6.104, 21.474], [7.802, 2.426, 19.401], [7.805, 6.307, 19.376], [4.791, 0.86, 23.487], [5.162, 7.917, 18.165], [3.649, 6.104, 23.062], [4.092, 2.646, 17.396], [5.314, 0.728, 18.009], [2.757, 6.046, 19.386], [1.35, 9.417, 17.709], [1.25, 4.337, 19.774], [4.174, 6.061, 17.822], [0.988, 4.359, 21.96], [3.878, 4.23, 19.487], [2.353, 7.857, 23.431], [8.577, 6.198, 14.762], [1.226, 7.886, 19.803], [8.9, 9.604, 23.063], [7.603, 0.859, 23.442], [10.455, 7.848, 18.1], [6.45, 7.809, 19.844], [4.793, 4.351, 23.482], [0.986, 7.859, 21.956], [6.235, 7.856, 21.962], [1.522, 6.15, 17.816], [5.958, 4.558, 16.022], [9.411, 5.96, 18.24], [8.936, 0.799, 19.493], [0.754, 6.082, 13.836], [9.314, 3.153, 18.345], [10.368, 0.908, 17.628], [10.455, 4.661, 15.908], [5.0, 7.929, 16.014], [2.182, 9.802, 15.58], [1.336, 0.899, 19.782], [10.703, 0.335, 15.164], [8.915, 1.054, 12.97], [6.705, 6.422, 17.659], [5.931, 4.852, 11.854], [5.582, 5.998, 13.768], [2.408, 5.195, 12.362], [7.056, 8.578, 14.897], [9.258, 9.082, 14.36], [10.713, 2.031, 13.805], [2.806, 6.365, 15.702], [5.098, 2.547, 14.578]]}, "run_times": ["melt and quench of 2 cells with the learned potential PET-MAD, 64 runs (160 atoms): 3,573 to 6,079 s each on 4 vCPUs (AMD EPYC, Intel Xeon).", "r²SCAN relaxation, 128 runs (160 atoms): 104 to 586 s each on 16 vCPUs (AMD EPYC, Intel Xeon).", "HSE06 single point, 4 runs (160 atoms): 405 to 635 s each on 16 vCPUs (AMD EPYC)."]}